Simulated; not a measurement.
{"formula": "Ag3Au7Zn2", "space_group": "P2/m", "property": "orbital make-up of the electronic states", "method": {"name": "r²SCAN, with Löwdin's projections of the states", "program": "our DFT code", "known_error": "In our tests on 61 crystals, our DFT code and VASP agreed within 0.05 eV on a centre and 1 point on a share nine times in ten, but another choice of orbitals often changes a share by 10 to 60% of itself, and typically moves a centre by 0.1 eV, or by 0.3 for an early metal's d and 0.7 for a metal's p."}, "notes": ["Our DFT code projects the states on free atoms' orbitals, made orthogonal by Löwdin's method, and our own script averages over energy, so counts and shares are approximate.", "A shell's centre is the mean energy of the middle 80% of its filled states, over all its element's atoms, and its marks are the means around their 10% and 90% points. Its count includes its share of the bonds, so a formally empty shell has one too.", "In our tests against measurement (in arXiv:1505.05245 and arXiv:2007.11150), r²SCAN put the d states of Zn and Cd 1.6 to 3.2 eV too high.", "Energies are from the Fermi level, and states are counted down to −12 eV, or −17 for Zn 3d. A shell may have gaps between its marks, so its centre is a mean and needn't be a level. Weight in a distant band can pull a mark far out, and the centre too.", "Densities of states are of both spins, and are converged to about 5%, except beside narrow peaks and in dips. Those at the Fermi level are averaged over about 0.1 eV, so beside a steep edge they take in its tail.", "These states are calculated without spin–orbit coupling, which would split Au 5d."], "caution": "Some of these results are doubtful; see the notes after them.", "structure": {"cell": {"a": 4.728, "b": 2.859, "c": 15.702, "beta": 94.1}, "sites": [["Ag", "1a", 0, 0, 0], ["Ag", "2n", 0.2775, 0.5, 0.6204], ["Au", "1e", 0.5, 0.5, 0], ["Au", "2m", 0.2351, 0, 0.451], ["Au", "2m", 0.2549, 0, 0.7859], ["Au", "2n", 0.2252, 0.5, 0.1503], ["Zn", "2m", 0.2593, 0, 0.2922]], "relaxed_in": "r²SCAN", "starting_structure": "a calculated one from the Alexandria database"}, "values": {"filled_shells": {"Ag 4d": {"electrons_per_atom": 9.9, "centre_eV": -4.6, "lower_mark_eV": -6.1, "upper_mark_eV": -3.1}, "Au 5d": {"electrons_per_atom": 9.8, "centre_eV": -4.39, "lower_mark_eV": -6.2, "upper_mark_eV": -2.7}, "Zn 3d": {"electrons_per_atom": 10.0, "centre_eV": -7.72, "lower_mark_eV": -8.0, "upper_mark_eV": -6.6}}, "states_at_the_fermi_level_per_eV_per_atom": 0.27, "mean_states_per_eV_per_atom_in_ranges_from_the_fermi_level": {"−1.5 to 0 eV": 0.27, "−0.3 to 0 eV": 0.27, "0 to 0.3 eV": 0.26, "0 to 1.5 eV": 0.26}, "shares_at_the_fermi_level_percent": {"Au 5d": 16, "Ag 4d": 4, "the rest": 80}, "states_at_the_fermi_level_per_eV_per_atom_of_its_element": {"Ag 4d": 0.042, "Au 5d": 0.074, "Zn 3d": 0.005}}, "ground_state": {"method": "r²SCAN", "program": "our DFT code", "energy_above_hull_meV_per_atom": 71, "magnetic_order": "none"}, "notes_on_the_results": {"notes": ["Within 1.5 eV of the Fermi level the density of states, per eV and atom and averaged over about 0.1 eV, is highest (0.29) at −1.05 eV. Within 1.5 eV of the Fermi level it is lowest (0.22) at the upper end of that range.", "The rest of the states lies in shells that aren't named, such as most elements' outer s, or in no orbital, as between the atoms. At the Fermi level it is so large that the named shells are a poor description. Most metals' empty p shells aren't projected on, so their neighbours' counts and shares take in part of that weight."]}, "run_times": {"this_property": ["Our DFT code, r²SCAN single point with density of states (12 atoms, 288 k-points, 1,610-point k-mesh for the density of states): 93 s on 16 vCPUs (Intel Xeon)."]}}